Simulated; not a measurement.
{"formula": "Bi12GeO20", "space_group": "I23", "property": "point defect", "of": {"defect": "Pb on Bi's site"}, "method": {"name": "DD-RSH-CAM supercell at one k-point, with the atoms held where r²SCAN left them after a search in PBEsol, and corrected for its size", "program": "VASP 6.6.1, with our DFT code for the band gap and the permittivities, and pydefect 0.10.1 for the correction", "known_error": "Four deep acceptors' levels were 0.4 to 1.2 eV deeper than measured."}, "notes": ["Charges from +1 to −1 were calculated, in a supercell of 66 atoms whose images lie 10.2 Å apart. There, at one mean-value k-point, away from Γ, VASP relaxed seven defect structures with PBEsol, and then, with r²SCAN, the best at each charge that the defect held. A relaxation stops, often at its first step in the second functional, once it is predicted to gain under 4 meV more in the first or 8 meV in the second, and that gain is counted. One that runs out of steps may have up to 50 meV left. The size correction (after Kumagai and Oba) uses a static permittivity of 37.", "VASP then ran DD-RSH-CAM on four of the defect's structures and on the perfect cell, with the atoms held. Those are the states that were stable in r²SCAN or might become so, and the hybrid hasn't tested any other charge. The valence-band top is the perfect cell's highest level, moved by r²SCAN's step from its k-point to the true top, and the gap of 4.3 eV is DD-RSH-CAM's by our DFT code. These values leave out spin–orbit coupling, which narrows the ground state's gap by 0.32 eV. DD-RSH-CAM's share of exact exchange falls from 100% at short range to 18% at long range, which is the inverse of the crystal's electronic permittivity, and is half way between at 0.4 Å.", "Spin–orbit coupling is left out, and could move a level in the 6p shell of Pb by half an eV or more, though hardly one in its 6s shell.", "Only the nearest neighbours are listed, so longer bonds may be left out.", "In our tests on nine oxides of Zn, Cd or main-group metals, DD-RSH-CAM's gap was always wider than the measured one, by 0.7 eV on average. So this gap may be too wide, and levels may lie nearer one edge or both than is given.", "The remaining notes are on the crystal's structure and ground state.", "With spin–orbit coupling a gap in r²SCAN is usually too narrow, so it needn't be nearer the real one than the gap without."], "caution": "Some of these results are doubtful; see the notes after them.", "structure": {"cell": {"a": 10.191}, "sites": [["Bi", "24f", 0.0165, 0.1762, 0.6813], ["Ge", "2a", 0, 0, 0], ["O", "8c", 0.1004, 0.1004, 0.1004], ["O", "8c", 0.3049, 0.3049, 0.3049], ["O", "24f", 0.0127, 0.3663, 0.2514]], "relaxed_in": "r²SCAN", "starting_structure": "a measured one from the Crystallography Open Database"}, "values": {"host_band_gap_eV": 4.27, "stable_charges": [1, -1], "transition_levels": [{"charges": "+1/-1", "above_valence_band_eV": 1.46, "below_conduction_band_eV": 2.81}]}, "ground_state": {"method": "r²SCAN", "program": "our DFT code", "energy_above_hull_meV_per_atom": 0, "magnetic_order": "none"}, "notes_on_the_results": {"notes": ["As the Fermi level rises through the gap, the defect's charge goes from +1 to −1. (+1/−1) lies 1.46 eV above the valence-band top and 2.81 eV below the conduction-band bottom. It takes more than one electron at once (negative U), and there the charge 0 lies 0.19 eV higher.", "Counting from the valence-band top, the study from r²SCAN's energies, in HSE06's gap of 3.6 eV, has (+1/−1) at 0.98 eV. That puts (+1/−1) 2.65 eV below HSE06's conduction-band bottom.", "At a charge of −1, it has 3 O at 2.22 to 2.38 Å, where Bi had 3 O at 2.08 to 2.22 Å. At a charge of +1, it has 5 O at 2.08 to 2.29 Å, where Bi had 3 O at 2.08 to 2.22 Å.", "At a charge of +1, DD-RSH-CAM leaves a force of 0.8 eV/Å, net of any in the perfect cell, on an atom, so that state might gain up to some tenths of an eV by relaxing.", "The remaining notes are on the crystal's structure and ground state.", "The ground state's band edges weren't searched for again with spin–orbit coupling, so its gap with that may be too wide.", "Without spin–orbit coupling, a wide gap in r²SCAN of an oxide of Bi is typically within about 10% of the measured edge of absorption."]}, "run_times": {"this_property": ["Our DFT code, r²SCAN DFPT permittivity and Born charges with their ground state (33 atoms, 3×3×3 k-mesh, further k-points of its own for the field's response): 5 s on one H100 GPU.", "Our DFT code, RPA@r²SCAN dielectric matrix at one q-point with its ground state (33 atoms, 1 k-point, 2,208 empty bands, 100 eV screening cutoff): 74 s on 16 vCPUs (AMD EPYC).", "Our DFT code, DD-RSH-CAM single point (33 atoms, 3×3×3 k-mesh): 1.8 min on 16 vCPUs (AMD EPYC).", "Our DFT code, DD-RSH-CAM's screened stand-in single point with band energies (33 atoms, 3×3×3 k-mesh, bands at 2 k-points): 3.0 min on 16 vCPUs (AMD EPYC).", "Our DFT code, r²SCAN single point (33 atoms, 5×5×5 k-mesh): 55 s on 4 vCPUs (Intel Xeon 6975P-C).", "Our DFT code, HSE06 single point with band energies (33 atoms, 3×3×3 k-mesh, bands at 2 k-points): 2.7 min on 16 vCPUs (Intel Xeon).", "Our DFT code, r²SCAN single point with band energies (33 atoms, 32 k-points, bands at 4 k-points): 27 s on 4 vCPUs (AMD EPYC).", "Our DFT code, r²SCAN DFPT Γ-point phonons, permittivity and Born charges with their ground state (33 atoms, 3×3×3 k-mesh, further k-points of its own for the field's response): 2.0 min on 16 vCPUs (AMD EPYC).", "pydefect, finite-size charge corrections, 17 runs: 2 to 4 s each on 4 vCPUs (AMD EPYC), summing to 49 s.", "Its runs, timed or not, include those on the perfect crystal, and the semilocal search for the defect's structures."]}}